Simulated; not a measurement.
{"formula": "Ca4AuIn", "space_group": "P2_1/m", "property": "plasma frequency and Fermi velocity", "method": {"name": "r²SCAN", "program": "The DFT code and BoltzTraP2 26.3.1", "known_error": "In our tests on 28 metals, its plasma frequencies missed the measured ones by 13% in the median and were mostly too high, most of all in the magnets Fe and FeSn, at 1.7 and 2.6 times the measured."}, "notes": ["BoltzTraP2 interpolated the bands from 3409 irreducible k-points. The sums over the Fermi surface are at 300 K, without spin–orbit coupling. The plasma frequency is Drude's, unscreened. All electrons are taken to have one mean free path λ, which isn't calculated. Correlations that make electrons heavier are left out."], "values": {"plasma_frequency_eV": 2.23, "rms_fermi_velocity_1e5_m_per_s": 2.96, "resistivity_times_mean_free_path_1e-16_ohm_m2": 32.1, "lowest_plasma_frequency_eV": 2.03, "highest_plasma_frequency_eV": 2.49, "resistivity_times_mean_free_path_along_best_axis_1e-16_ohm_m2": 26.6, "resistivity_times_mean_free_path_along_worst_axis_1e-16_ohm_m2": 40.0}, "structure": {"cell": {"a": 5.743, "b": 7.475, "c": 8.8, "beta": 100.99}, "sites": [["Ca", "2e", 0.1437, 0.25, 0.0632], ["Ca", "2e", 0.7819, 0.25, 0.6283], ["Ca", "4f", 0.3249, 0.5148, 0.744], ["Au", "2e", 0.6255, 0.25, 0.9567], ["In", "2e", 0.2268, 0.25, 0.4269]], "relaxed_in": "r²SCAN", "starting_structure": "a calculated one from the Alexandria database"}, "ground_state": {"method": "r²SCAN", "program": "dft", "energy_above_hull_meV_per_atom": 68, "magnetic_order": "none"}, "notes_on_the_results": {"notes": ["The plasma frequency is 2.49 eV along b, 2.14 at 2° from the normal to the ab plane and 2.03 at 2° from a, with a root mean square of 2.23. On their own k-mesh, these sums have 0.67 states per eV and atom at the Fermi level.", "The resistivity times λ is 26.6 × 10⁻¹⁶ Ω m² along b, 32.3 at 9° from the normal to the ab plane and 40.0 at 9° from a, with a harmonic mean of 32.1."]}, "run_times": {"this_property": ["r²SCAN single point with band energies, 11 runs (12 atoms, 126 k-points): from 12 s (bands at 65 k-points) to 58 s (bands at 1,136 k-points) on 16 vCPUs (AMD EPYC), summing to 6.2 min.", "BoltzTraP2, band interpolation and Boltzmann transport, 4 runs (12 atoms, 7 bands): from 2 s (65 irreducible k-points) to 9 s (1,208 irreducible k-points) on 4 vCPUs (Intel Xeon), summing to 17 s.", "BoltzTraP2, band interpolation and Boltzmann transport (12 atoms, 7 bands, 3,409 irreducible k-points): 24 s on 32 vCPUs (AMD EPYC).", "Together these used 1.9 vCPU-hours."]}}